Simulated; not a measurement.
{"formula": "CaLa2Se4", "space_group": "I-42d", "property": "Raman spectrum", "method": {"name": "harmonic modes at Γ, from force constants by displacements in r²SCAN+rVV10, and Born charges and Raman tensors by perturbation theory in r²SCAN, with Placzek's formula for a powder's areas at 532 nm and 300 K, off resonance", "program": "The DFT code, with our own scripts for the modes, their symmetries and their areas", "known_error": "In our tests on 40 insulators, half of 110 measured Raman lines were met within 1.4%, and nine in ten within 7%; the line of largest area was the one that is measured strongest in 8 of 10 crystals (whose spectra we took from memory), and no efficiency was set against a measured one."}, "notes": ["Strongest means of largest area. Widths aren't calculated, and a narrow line may stand taller.", "Only a few kinds of bond are examined in naming a mode's motion, so it may also stretch others.", "Stability away from Γ wasn't calculated.", "The remaining notes are on the crystal's structure and ground state.", "The gap in r²SCAN+rVV10 is typically 20 to 30% too narrow, by our tests."], "caution": "Some of these results are doubtful; see the notes after them.", "structure": {"cell": {"a": 8.986, "c": 9.066}, "sites": [["Ca", "4a", 0, 0, 0], ["La", "8d", 0.3713, 0.25, 0.125], ["Se", "16e", 0.073, 0.18, 0.3025]], "relaxed_in": "r²SCAN+rVV10", "starting_structure": "a calculated one, made by putting other elements into a structure from the Materials Project or the Crystallography Open Database and relaxing it with the learned potential PET-OMat"}, "values": {"lines_allowed_by_symmetry": 24, "strongest_line_cm-1": 110, "strongest_line_percent_of_area": 35, "strongest_line_efficiency_1e-9_per_cm_per_sr": 820, "total_efficiency_1e-9_per_cm_per_sr": 2400, "lines": [{"frequency_cm-1": 78, "symmetry": "A1", "area_percent_of_strongest": 7, "kinetic_energy_and_motion": "La 98%"}, {"frequency_cm-1": 78, "symmetry": "B2", "area_percent_of_strongest": 2, "kinetic_energy_and_motion": "La 56%, Ca 24%, Se 20%; stretches Ca–Se and La–Se"}, {"frequency_cm-1": 79, "symmetry": "E", "area_percent_of_strongest": 8, "kinetic_energy_and_motion": "Se 47%, La 46%"}, {"frequency_cm-1": 83, "symmetry": "B1", "area_percent_of_strongest": 12, "kinetic_energy_and_motion": "La 54%, Ca 43%; stretches Ca–Se"}, {"frequency_cm-1": 87, "symmetry": "E", "area_percent_of_strongest": 7, "kinetic_energy_and_motion": "Se 74%, La 18%"}, {"frequency_cm-1": 102, "symmetry": "B2", "area_percent_of_strongest": 1, "kinetic_energy_and_motion": "Se 88%"}, {"frequency_cm-1": 103, "symmetry": "E", "area_percent_of_strongest": 2, "kinetic_energy_and_motion": "La 50%, Se 48%; stretches La–Se"}, {"frequency_cm-1": 110, "symmetry": "A1", "area_percent_of_strongest": 100, "kinetic_energy_and_motion": "Se 99%"}, {"frequency_cm-1": 112, "symmetry": "E", "area_percent_of_strongest": 6, "kinetic_energy_and_motion": "Se 75%, La 21%"}, {"frequency_cm-1": 116, "symmetry": "B1", "area_percent_of_strongest": 5, "kinetic_energy_and_motion": "Ca 53%, La 42%; stretches Ca–Se"}, {"frequency_cm-1": 126, "symmetry": "B2", "area_percent_of_strongest": 1, "kinetic_energy_and_motion": "Se 42%, La 32%, Ca 26%; stretches La–Se and Ca–Se"}, {"frequency_cm-1": 133, "symmetry": "E", "area_percent_of_strongest": 14, "kinetic_energy_and_motion": "Se 66%, La 32%; stretches La–Se"}, {"frequency_cm-1": 141, "symmetry": "B2", "area_percent_of_strongest": 7, "kinetic_energy_and_motion": "Se 84%"}, {"frequency_cm-1": 144, "symmetry": "E", "area_percent_of_strongest": 8, "kinetic_energy_and_motion": "La 48%, Se 45%; stretches La–Se"}, {"frequency_cm-1": 144, "symmetry": "B1", "area_percent_of_strongest": 4, "kinetic_energy_and_motion": "Se 95%"}, {"frequency_cm-1": 150, "symmetry": "E", "area_percent_of_strongest": 24, "kinetic_energy_and_motion": "Se 81%, La 18%; stretches La–Se"}, {"frequency_cm-1": 158, "symmetry": "B1", "area_percent_of_strongest": "<1", "kinetic_energy_and_motion": "Se 98%"}, {"frequency_cm-1": 163, "symmetry": "A1", "area_percent_of_strongest": 67, "kinetic_energy_and_motion": "Se 99%"}, {"frequency_cm-1": 164, "symmetry": "B2", "area_percent_of_strongest": "<1", "kinetic_energy_and_motion": "La 57%, Ca 26%, Se 16%; stretches La–Se"}, {"frequency_cm-1": 165, "symmetry": "A1", "area_percent_of_strongest": 2, "kinetic_energy_and_motion": "Se 100%"}, {"frequency_cm-1": 173, "symmetry": "E", "area_percent_of_strongest": 3, "kinetic_energy_and_motion": "Se 63%, Ca 28%"}, {"frequency_cm-1": 179, "symmetry": "B1", "area_percent_of_strongest": 3, "kinetic_energy_and_motion": "Se 99%; stretches La–Se"}, {"frequency_cm-1": 184, "symmetry": "E", "area_percent_of_strongest": 3, "kinetic_energy_and_motion": "Ca 52%, Se 43%; stretches Ca–Se"}, {"frequency_cm-1": 189, "symmetry": "E", "area_percent_of_strongest": "<1", "kinetic_energy_and_motion": "Ca 83%; stretches Ca–Se"}], "optical_modes_by_where_symmetry_allows_them": {"Raman": "4A1 + 5B1", "Raman and infrared": "5B2 + 10E", "neither Raman nor infrared": "5A2"}, "mean_electronic_permittivity": 7.65}, "ground_state": {"method": "r²SCAN+rVV10", "program": "dft", "energy_above_hull_meV_per_atom": 6, "magnetic_order": "none"}, "notes_on_the_results": {"notes": ["The line at 163 cm⁻¹ is 67% as strong as the strongest, so the calculation's error could make them change places.", "In the vibration at 110 cm⁻¹, with the largest move of an atom taken as 0.1 Å, the first-order changes of length include −0.07 to +0.07 Å for Ca–Se (2.99 to 3.25 Å long) and −0.06 to +0.06 Å for La–Se (3.01 to 3.26 Å long, and changing most at 3.26).", "With a least direct gap of only 2.19 eV in r²SCAN+rVV10, the Raman strengths are rough, and in our test a gap of 1.2 eV gave ZnO the wrong strongest line. They grow fast as a gap narrows, so any error in the gap shows in them, and a laser of 2.33 eV that is near the real gap, or above it, gives other strengths, by resonance.", "Polar modes are given at their transverse frequencies, with only the Raman area that is scattered within about 15 cm⁻¹ of those. Their longitudinal and oblique waves scatter at other frequencies, up to 230 cm⁻¹, and are left out of the lines, the total and the shares."]}, "run_times": {"this_property": ["r²SCAN+rVV10 finite-difference Γ-point phonons with their ground state (14 atoms, 45 k-points): 3.1 min on 16 vCPUs (Intel Xeon).", "r²SCAN DFPT permittivity and Born charges with their ground state (14 atoms, 45 k-points, further k-points of its own for the field's response): 37 s on 16 vCPUs (AMD EPYC).", "r²SCAN DFPT Raman tensors and χ⁽²⁾ with their ground state (14 atoms, 3×3×3 k-mesh, further k-points of its own for the field's response): 9.5 min on 16 vCPUs (Intel Xeon).", "Together these used 3.5 vCPU-hours."]}}